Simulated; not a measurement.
{"formula": "MgMnO3", "space_group": "Pnma", "property": "band gap", "method": {"name": "HSE06, without phonons or spin–orbit coupling", "program": "dft", "known_error": "In our tests on 44 magnetic insulators of 3d metals, HSE06 missed the measured gap, mostly an edge of absorption, by 0.7 eV on average, and was usually too wide."}, "notes": ["Excitations within a partly filled d shell can absorb light far below this gap.", "Coordinates of k are in the reciprocal axes of the conventional cell.", "The remaining notes are on the crystal's structure and ground state.", "r²SCAN+U can choose the wrong magnetic order, or give one to a crystal that really has none."], "caution": "The crystal's structure or ground state is in some doubt; see the notes after the results.", "structure": {"cell": {"a": 5.142, "b": 7.192, "c": 4.923}, "sites": [["Mg", "4c", 0.0652, 0.25, 0.4815], ["Mn", "4a", 0, 0, 0], ["O", "4c", 0.4469, 0.25, 0.6253], ["O", "8d", 0.194, 0.5648, 0.6882]], "relaxed_in": "r²SCAN+U (U = 1.7 eV on Mn)", "starting_structure": "a calculated one from the Materials Project"}, "values": {"band_gap_eV": 2.52, "gap_type": "indirect", "valence_top_at": "zone-boundary point k = (0, 0, 0.5)", "conduction_bottom_at": "zone-boundary point k = (0.5, 0, 0.5)", "least_direct_gap_eV": 2.72, "least_direct_gap_at": "zone-boundary point k = (0.5, 0, 0.5)", "sizes_of_the_largest_moments_within_atomic_spheres_μB": {"Mn": 2.58}}, "measured": ["Measured on MgMnO3 (R-3): ordered moment 2.527 μB (for Mn, 3 K, powder neutron diffraction)."], "ground_state": {"method": "r²SCAN+U", "program": "dft", "energy_above_hull_meV_per_atom": 71, "band_gap_eV": 1.52, "magnetic_order": "antiferromagnetic"}, "notes_on_the_results": {"notes": ["The remaining notes are on the crystal's structure and ground state.", "The crystal lies 71 meV per atom above another structure of this formula, one from the Materials Project in space group R-3."]}, "run_times": {"this_property": ["HSE06 single point with band energies (20 atoms, 54 k-points, bands at 8 k-points, spin-polarised): 49 s on 16 vCPUs (AMD EPYC)."]}}